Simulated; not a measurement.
{"formula": "Pt2Sb", "space_group": "Cmc2_1", "property": "plasma frequency and Fermi velocity", "method": {"name": "r²SCAN", "program": "The DFT code and BoltzTraP2 26.3.1", "known_error": "In our tests on 28 metals, its plasma frequencies missed the measured ones by 13% in the median and were mostly too high, most of all in the magnets Fe and FeSn, at 1.7 and 2.6 times the measured."}, "notes": ["BoltzTraP2 interpolated the bands from 793 irreducible k-points. The sums over the Fermi surface are at 300 K, without spin–orbit coupling. The plasma frequency is Drude's, unscreened. All electrons are taken to have one mean free path λ, which isn't calculated. Correlations that make electrons heavier are left out."], "values": {"plasma_frequency_eV": 4.79, "rms_fermi_velocity_1e5_m_per_s": 6.05, "resistivity_times_mean_free_path_1e-16_ohm_m2": 14.1, "lowest_plasma_frequency_eV": 3.89, "highest_plasma_frequency_eV": 5.39, "resistivity_times_mean_free_path_along_best_axis_1e-16_ohm_m2": 10.8, "resistivity_times_mean_free_path_along_worst_axis_1e-16_ohm_m2": 19.0}, "structure": {"cell": {"a": 3.712, "b": 11.09, "c": 5.363}, "sites": [["Pt", "4a", 0, 0.0268, 0], ["Pt", "4a", 0, 0.3636, 0.153], ["Sb", "4a", 0, 0.3155, 0.6684]], "relaxed_in": "r²SCAN", "starting_structure": "a calculated one from the Alexandria database"}, "ground_state": {"method": "r²SCAN", "program": "dft", "energy_above_hull_meV_per_atom": 57, "magnetic_order": "none"}, "notes_on_the_results": {"notes": ["The plasma frequency is 5.39 eV along a, 4.96 along b and 3.89 along c, with a root mean square of 4.79. On their own k-mesh, these sums have 0.44 states per eV and atom at the Fermi level.", "The resistivity times λ is 10.8 × 10⁻¹⁶ Ω m² along a, 14.8 along b and 19.0 along c, with a harmonic mean of 14.1.", "The remaining notes are on the crystal's structure and ground state.", "Another structure of this formula, one built by analogy with a form of PtSnSb, in space group Aea2, lies 51 meV per atom below the crystal."]}, "run_times": {"this_property": ["r²SCAN single point with band energies (6 atoms, 384 k-points, bands at 122 k-points): 46 s on 4 vCPUs (Intel Xeon).", "r²SCAN single point with band energies, 4 runs (6 atoms, 384 k-points): from 13 s (bands at 793 k-points) to 25 s (bands at 306 k-points) on 16 vCPUs, summing to 76 s.", "BoltzTraP2, band interpolation and Boltzmann transport, 3 runs (6 atoms, 4 bands): from 7 s (122 irreducible k-points) to 11 s (793 irreducible k-points) on 4 vCPUs (AMD EPYC), summing to 25 s.", "Together these used 25 vCPU-minutes."]}}